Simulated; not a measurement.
{"series": "the step Si–Si + HF → Si–F + H–Si, at the O vacancy of amorphous SiO₂ in a stack of amorphous HfO₂ on amorphous SiO₂ (model 2), by its depth at interface 1, amorphous HfO₂ under amorphous SiO₂", "what_changes": "its depth, and with it the local bonds and strain, which differ from site to site", "about": "These values are gathered from the members' own records, and the series may have further members that aren't given here. A pair of members is compared in the methods that have both. The methods disagree on it if two put it in opposite orders, each by more than any stated margin, and it's otherwise too close to tell if one is within that margin. Signs are counted likewise. A percentage is null where the mean size is within the margin. Agreement between methods doesn't show that they're right.", "quantities": [{"quantity": "the barrier from the start, in eV", "methods_and_checks": ["Plane-wave PAW DFT, with waves that fade out about a cutoff of 510 eV and end at 561, the one k-point (¼, ¼, ¼) and 0.01 eV of Gaussian smearing. A learned potential proposed each route, and r²SCAN and HSE06 each relaxed its ends and its elastic band, unless a member's note says otherwise. The other hybrids are single points on HSE06's path, and the other functionals on r²SCAN's. Each member has its own lowest route, so the partner atoms can differ, as well as what the series changes. A route has a start and an end. Each is this route's own local minimum, with the reactants or the products side by side, and their lowest form can lie well under it. A site alone was relaxed once from the clean stack's structure, with no search for lower forms. Against 10 measured activation energies of H₂'s reaction with dangling bonds and of the H's loss, with zero-point terms, HSE06 was 0.35 eV off on average (16% of their size). That missed our marks, but beat predicting no change between like cases. The others' mean misses were: HISS 0.36 eV (17%), r²SCAN 0.39 eV (18%). At the Si and Ge of a channel, its barriers counted from H₂ in the gas were on average 0.33 eV too low (21%), and its energies to free an H atom 0.48 eV too high (18%). Some of the measured barriers count from H₂ dissolved in the oxide, which could move that first error by 0.1 eV (6%) either way. Those are all in Si, SiGe, SiC or SiO₂, and no other material's, passivant's or step's energy was checked."], "members": [{"member": "at a depth of 1.2 Å (O76, which was bonded to four O)", "note": "In HSE06 and r²SCAN the program warned that an end may lie above its minimum, which would make the barrier from it too low. In HSE06 and r²SCAN an atom over 5 Å away moves by over 0.4 Å between the ends, so the energies may include a change in the stack itself. In r²SCAN another route's start, with the reactants placed otherwise, lies 0.06 eV under this one's, so the barrier from there is that much higher. In r²SCAN another route's end, with the products placed otherwise, lies 0.26 eV under this one's, so the barrier from there is that much higher.", "HSE06": 1.7, "HISS": 1.78, "r²SCAN": 1.57, "r²SCAN+rVV10": 1.57, "RPBE": 1.72}, {"member": "at a depth of 5.3 Å (O97, which was bonded to four O)", "HSE06": 1.29, "HISS": 1.41, "r²SCAN": 1.21, "r²SCAN+rVV10": 1.2, "RPBE": 1.2}], "agreement": {"margin": 0.05, "all methods": {"on_each_member's_sign": {"agree": 2, "disagree": 0}, "on_each_pair's_order": {"agree": 1, "disagree": 0}}, "HISS against HSE06": {"on_each_member's_sign": {"agree": 2, "disagree": 0}, "on_each_pair's_order": {"agree": 1, "disagree": 0}, "mean_difference": 0.1, "mean_absolute_difference_as_percent_of_the_mean_size": 6.7, "mean_absolute_difference_in_changes_between_members_as_percent_of_their_mean_size": 9.8}, "r²SCAN against HSE06": {"on_each_member's_sign": {"agree": 2, "disagree": 0}, "on_each_pair's_order": {"agree": 1, "disagree": 0}, "mean_difference": -0.105, "mean_absolute_difference_as_percent_of_the_mean_size": 7.0, "mean_absolute_difference_in_changes_between_members_as_percent_of_their_mean_size": 12.2}, "r²SCAN+rVV10 against HSE06": {"on_each_member's_sign": {"agree": 2, "disagree": 0}, "on_each_pair's_order": {"agree": 1, "disagree": 0}, "mean_difference": -0.11, "mean_absolute_difference_as_percent_of_the_mean_size": 7.4, "mean_absolute_difference_in_changes_between_members_as_percent_of_their_mean_size": 9.8}, "RPBE against HSE06": {"on_each_member's_sign": {"agree": 2, "disagree": 0}, "on_each_pair's_order": {"agree": 1, "disagree": 0}, "mean_difference": -0.035, "mean_absolute_difference_as_percent_of_the_mean_size": 3.7, "mean_absolute_difference_in_changes_between_members_as_percent_of_their_mean_size": 26.8}}}, {"quantity": "the reverse barrier, in eV", "methods_and_checks": ["Plane-wave PAW DFT, with waves that fade out about a cutoff of 510 eV and end at 561, the one k-point (¼, ¼, ¼) and 0.01 eV of Gaussian smearing. A learned potential proposed each route, and r²SCAN and HSE06 each relaxed its ends and its elastic band, unless a member's note says otherwise. The other hybrids are single points on HSE06's path, and the other functionals on r²SCAN's. Each member has its own lowest route, so the partner atoms can differ, as well as what the series changes. A route has a start and an end. Each is this route's own local minimum, with the reactants or the products side by side, and their lowest form can lie well under it. A site alone was relaxed once from the clean stack's structure, with no search for lower forms. Against 10 measured activation energies of H₂'s reaction with dangling bonds and of the H's loss, with zero-point terms, HSE06 was 0.35 eV off on average (16% of their size). That missed our marks, but beat predicting no change between like cases. The others' mean misses were: HISS 0.36 eV (17%), r²SCAN 0.39 eV (18%). At the Si and Ge of a channel, its barriers counted from H₂ in the gas were on average 0.33 eV too low (21%), and its energies to free an H atom 0.48 eV too high (18%). Some of the measured barriers count from H₂ dissolved in the oxide, which could move that first error by 0.1 eV (6%) either way. Those are all in Si, SiGe, SiC or SiO₂, and no other material's, passivant's or step's energy was checked."], "members": [{"member": "at a depth of 1.2 Å (O76, which was bonded to four O)", "note": "In HSE06 and r²SCAN the program warned that an end may lie above its minimum, which would make the barrier from it too low. In HSE06 and r²SCAN an atom over 5 Å away moves by over 0.4 Å between the ends, so the energies may include a change in the stack itself. In r²SCAN another route's start, with the reactants placed otherwise, lies 0.06 eV under this one's, so the barrier from there is that much higher. In r²SCAN another route's end, with the products placed otherwise, lies 0.26 eV under this one's, so the barrier from there is that much higher.", "HSE06": 1.97, "HISS": 2.19, "r²SCAN": 1.99, "r²SCAN+rVV10": 2.0, "RPBE": 1.63}, {"member": "at a depth of 5.3 Å (O97, which was bonded to four O)", "HSE06": 3.27, "HISS": 3.58, "r²SCAN": 3.35, "r²SCAN+rVV10": 3.34, "RPBE": 2.88}], "agreement": {"margin": 0.05, "all methods": {"on_each_member's_sign": {"agree": 2, "disagree": 0}, "on_each_pair's_order": {"agree": 1, "disagree": 0}}, "HISS against HSE06": {"on_each_member's_sign": {"agree": 2, "disagree": 0}, "on_each_pair's_order": {"agree": 1, "disagree": 0}, "mean_difference": 0.265, "mean_absolute_difference_as_percent_of_the_mean_size": 10.1, "mean_absolute_difference_in_changes_between_members_as_percent_of_their_mean_size": 6.9}, "r²SCAN against HSE06": {"on_each_member's_sign": {"agree": 2, "disagree": 0}, "on_each_pair's_order": {"agree": 1, "disagree": 0}, "mean_difference": 0.05, "mean_absolute_difference_as_percent_of_the_mean_size": 1.9, "mean_absolute_difference_in_changes_between_members_as_percent_of_their_mean_size": 4.6}, "r²SCAN+rVV10 against HSE06": {"on_each_member's_sign": {"agree": 2, "disagree": 0}, "on_each_pair's_order": {"agree": 1, "disagree": 0}, "mean_difference": 0.05, "mean_absolute_difference_as_percent_of_the_mean_size": 1.9, "mean_absolute_difference_in_changes_between_members_as_percent_of_their_mean_size": 3.1}, "RPBE against HSE06": {"on_each_member's_sign": {"agree": 2, "disagree": 0}, "on_each_pair's_order": {"agree": 1, "disagree": 0}, "mean_difference": -0.365, "mean_absolute_difference_as_percent_of_the_mean_size": 13.9, "mean_absolute_difference_in_changes_between_members_as_percent_of_their_mean_size": 3.8}}}, {"quantity": "the reaction energy, in eV", "methods_and_checks": ["Plane-wave PAW DFT, with waves that fade out about a cutoff of 510 eV and end at 561, the one k-point (¼, ¼, ¼) and 0.01 eV of Gaussian smearing. A learned potential proposed each route, and r²SCAN and HSE06 each relaxed its ends and its elastic band, unless a member's note says otherwise. The other hybrids are single points on HSE06's path, and the other functionals on r²SCAN's. Each member has its own lowest route, so the partner atoms can differ, as well as what the series changes. A route has a start and an end. Each is this route's own local minimum, with the reactants or the products side by side, and their lowest form can lie well under it. A site alone was relaxed once from the clean stack's structure, with no search for lower forms. Against 10 measured activation energies of H₂'s reaction with dangling bonds and of the H's loss, with zero-point terms, HSE06 was 0.35 eV off on average (16% of their size). That missed our marks, but beat predicting no change between like cases. The others' mean misses were: HISS 0.36 eV (17%), r²SCAN 0.39 eV (18%). At the Si and Ge of a channel, its barriers counted from H₂ in the gas were on average 0.33 eV too low (21%), and its energies to free an H atom 0.48 eV too high (18%). Some of the measured barriers count from H₂ dissolved in the oxide, which could move that first error by 0.1 eV (6%) either way. Those are all in Si, SiGe, SiC or SiO₂, and no other material's, passivant's or step's energy was checked."], "members": [{"member": "at a depth of 1.2 Å (O76, which was bonded to four O)", "note": "In HSE06 and r²SCAN the program warned that an end may lie above its minimum, which would make the barrier from it too low. In HSE06 and r²SCAN an atom over 5 Å away moves by over 0.4 Å between the ends, so the energies may include a change in the stack itself. In r²SCAN another route's start, with the reactants placed otherwise, lies 0.06 eV under this one's, so the barrier from there is that much higher. In r²SCAN another route's end, with the products placed otherwise, lies 0.26 eV under this one's, so the barrier from there is that much higher.", "HSE06": -0.27, "HISS": -0.42, "r²SCAN": -0.42, "r²SCAN+rVV10": -0.42, "RPBE": 0.09}, {"member": "at a depth of 5.3 Å (O97, which was bonded to four O)", "HSE06": -1.98, "HISS": -2.17, "r²SCAN": -2.15, "r²SCAN+rVV10": -2.13, "RPBE": -1.68}], "agreement": {"margin": 0.05, "all methods": {"on_each_member's_sign": {"agree": 1, "disagree": 1}, "on_each_pair's_order": {"agree": 1, "disagree": 0}}, "HISS against HSE06": {"on_each_member's_sign": {"agree": 2, "disagree": 0}, "on_each_pair's_order": {"agree": 1, "disagree": 0}, "mean_difference": -0.17, "mean_absolute_difference_as_percent_of_the_mean_size": 15.1, "mean_absolute_difference_in_changes_between_members_as_percent_of_their_mean_size": 2.3}, "r²SCAN against HSE06": {"on_each_member's_sign": {"agree": 2, "disagree": 0}, "on_each_pair's_order": {"agree": 1, "disagree": 0}, "mean_difference": -0.16, "mean_absolute_difference_as_percent_of_the_mean_size": 14.2, "mean_absolute_difference_in_changes_between_members_as_percent_of_their_mean_size": 1.2}, "r²SCAN+rVV10 against HSE06": {"on_each_member's_sign": {"agree": 2, "disagree": 0}, "on_each_pair's_order": {"agree": 1, "disagree": 0}, "mean_difference": -0.15, "mean_absolute_difference_as_percent_of_the_mean_size": 13.3, "mean_absolute_difference_in_changes_between_members_as_percent_of_their_mean_size": 0.0}, "RPBE against HSE06": {"on_each_member's_sign": {"agree": 1, "disagree": 1}, "on_each_pair's_order": {"agree": 1, "disagree": 0}, "mean_difference": 0.33, "mean_absolute_difference_as_percent_of_the_mean_size": 29.3, "mean_absolute_difference_in_changes_between_members_as_percent_of_their_mean_size": 3.5}}}, {"quantity": "the top's height over the separated reactants, with the site neutral, any molecule in the gas and any carrier at the band edge of amorphous HfO₂, in eV", "methods_and_checks": ["Plane-wave PAW DFT, with waves that fade out about a cutoff of 510 eV and end at 561, the one k-point (¼, ¼, ¼) and 0.01 eV of Gaussian smearing. A learned potential proposed each route, and r²SCAN and HSE06 each relaxed its ends and its elastic band, unless a member's note says otherwise. The other hybrids are single points on HSE06's path, and the other functionals on r²SCAN's. Each member has its own lowest route, so the partner atoms can differ, as well as what the series changes. A route has a start and an end. Each is this route's own local minimum, with the reactants or the products side by side, and their lowest form can lie well under it. A site alone was relaxed once from the clean stack's structure, with no search for lower forms. Against 10 measured activation energies of H₂'s reaction with dangling bonds and of the H's loss, with zero-point terms, HSE06 was 0.35 eV off on average (16% of their size). That missed our marks, but beat predicting no change between like cases. The others' mean misses were: HISS 0.36 eV (17%), r²SCAN 0.39 eV (18%). At the Si and Ge of a channel, its barriers counted from H₂ in the gas were on average 0.33 eV too low (21%), and its energies to free an H atom 0.48 eV too high (18%). Some of the measured barriers count from H₂ dissolved in the oxide, which could move that first error by 0.1 eV (6%) either way. Those are all in Si, SiGe, SiC or SiO₂, and no other material's, passivant's or step's energy was checked."], "members": [{"member": "at a depth of 1.2 Å (O76, which was bonded to four O)", "note": "In HSE06 and r²SCAN the program warned that an end may lie above its minimum, which would make the barrier from it too low. In HSE06 and r²SCAN an atom over 5 Å away moves by over 0.4 Å between the ends, so the energies may include a change in the stack itself. In r²SCAN another route's start, with the reactants placed otherwise, lies 0.06 eV under this one's, so the barrier from there is that much higher. In r²SCAN another route's end, with the products placed otherwise, lies 0.26 eV under this one's, so the barrier from there is that much higher.", "HSE06": 1.5, "HISS": 1.54, "r²SCAN": 1.18, "r²SCAN+rVV10": 1.02, "RPBE": 1.75}, {"member": "at a depth of 5.3 Å (O97, which was bonded to four O)", "HSE06": 1.11, "HISS": 1.19, "r²SCAN": 0.86, "r²SCAN+rVV10": 0.7, "RPBE": 1.33}], "agreement": {"margin": 0.05, "all methods": {"on_each_member's_sign": {"agree": 2, "disagree": 0}, "on_each_pair's_order": {"agree": 1, "disagree": 0}}, "HISS against HSE06": {"on_each_member's_sign": {"agree": 2, "disagree": 0}, "on_each_pair's_order": {"agree": 1, "disagree": 0}, "mean_difference": 0.06, "mean_absolute_difference_as_percent_of_the_mean_size": 4.6, "mean_absolute_difference_in_changes_between_members_as_percent_of_their_mean_size": 10.3}, "r²SCAN against HSE06": {"on_each_member's_sign": {"agree": 2, "disagree": 0}, "on_each_pair's_order": {"agree": 1, "disagree": 0}, "mean_difference": -0.285, "mean_absolute_difference_as_percent_of_the_mean_size": 21.8, "mean_absolute_difference_in_changes_between_members_as_percent_of_their_mean_size": 17.9}, "r²SCAN+rVV10 against HSE06": {"on_each_member's_sign": {"agree": 2, "disagree": 0}, "on_each_pair's_order": {"agree": 1, "disagree": 0}, "mean_difference": -0.445, "mean_absolute_difference_as_percent_of_the_mean_size": 34.1, "mean_absolute_difference_in_changes_between_members_as_percent_of_their_mean_size": 17.9}, "RPBE against HSE06": {"on_each_member's_sign": {"agree": 2, "disagree": 0}, "on_each_pair's_order": {"agree": 1, "disagree": 0}, "mean_difference": 0.235, "mean_absolute_difference_as_percent_of_the_mean_size": 18.0, "mean_absolute_difference_in_changes_between_members_as_percent_of_their_mean_size": 7.7}}}]}